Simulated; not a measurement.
{"formula": "C14H12N2O3", "space_group": "P-1", "property": "electric field gradients and quadrupole couplings", "method": {"name": "r²SCAN+rVV10", "program": "dft", "known_error": "In our tests on 74 crystals, 83 quadrupole couplings of various elements lay typically 10% from the measured ones, and within 25% four times in five, though small ones can be far off."}, "notes": ["The gradients are for atoms at rest. Vzz is the tensor's principal value of largest size. A coupling is the size of eQVzz/h, for the isotope's tabulated quadrupole moment Q (Stone, IAEA, INDC(NDS)-0833, 2021). A site's number counts its element's sites in the structure's order.", "Our tests had no ²H, and no ¹⁴N in a molecule. Where water or a CH₃, NH₃ or NH₄ group turns, a measured coupling is an average, and can be far smaller.", "The remaining notes are on the crystal's structure and ground state.", "In a crystal of molecules, the gap in r²SCAN+rVV10 was typically 35 to 45% narrower than by G₀W₀ in our tests."], "caution": "Some of these results are doubtful; see the notes after them.", "values": {"sites": {"C1": {"Vzz_1e21_V_per_m2": -3.34, "asymmetry": 0.96}, "C2": {"Vzz_1e21_V_per_m2": 2.37, "asymmetry": 0.66}, "C3": {"Vzz_1e21_V_per_m2": 2.64, "asymmetry": 0.46}, "C4": {"Vzz_1e21_V_per_m2": 3.22, "asymmetry": 0.6}, "C5": {"Vzz_1e21_V_per_m2": 3.26, "asymmetry": 0.1}, "C6": {"Vzz_1e21_V_per_m2": 3.45, "asymmetry": 0.13}, "C7": {"Vzz_1e21_V_per_m2": 2.54, "asymmetry": 0.46}, "C8": {"Vzz_1e21_V_per_m2": 5.19, "asymmetry": 0.04}, "C9": {"Vzz_1e21_V_per_m2": 3.35, "asymmetry": 0.1}, "C10": {"Vzz_1e21_V_per_m2": 3.07, "asymmetry": 0.1}, "C11": {"Vzz_1e21_V_per_m2": 2.99, "asymmetry": 0.7}, "C12": {"Vzz_1e21_V_per_m2": -2.41, "asymmetry": 0.53}, "C13": {"Vzz_1e21_V_per_m2": 3.88, "asymmetry": 0.03}, "C14": {"Vzz_1e21_V_per_m2": 2.65, "asymmetry": 0.03}, "H1": {"Vzz_1e21_V_per_m2": 2.87, "asymmetry": 0.06, "isotope": "2H", "quadrupole_coupling_size_MHz": 0.198, "highest_NQR_line_MHz": 0.151}, "H2": {"Vzz_1e21_V_per_m2": 2.77, "asymmetry": 0.09, "isotope": "2H", "quadrupole_coupling_size_MHz": 0.192, "highest_NQR_line_MHz": 0.148}, "H3": {"Vzz_1e21_V_per_m2": 2.64, "asymmetry": 0.09, "isotope": "2H", "quadrupole_coupling_size_MHz": 0.183, "highest_NQR_line_MHz": 0.141}, "H4": {"Vzz_1e21_V_per_m2": 2.8, "asymmetry": 0.07, "isotope": "2H", "quadrupole_coupling_size_MHz": 0.193, "highest_NQR_line_MHz": 0.149}, "H5": {"Vzz_1e21_V_per_m2": 2.76, "asymmetry": 0.05, "isotope": "2H", "quadrupole_coupling_size_MHz": 0.191, "highest_NQR_line_MHz": 0.145}, "H6": {"Vzz_1e21_V_per_m2": 2.87, "asymmetry": 0.05, "isotope": "2H", "quadrupole_coupling_size_MHz": 0.198, "highest_NQR_line_MHz": 0.151}, "H7": {"Vzz_1e21_V_per_m2": 2.84, "asymmetry": 0.24, "isotope": "2H", "quadrupole_coupling_size_MHz": 0.196, "highest_NQR_line_MHz": 0.159}, "H8": {"Vzz_1e21_V_per_m2": 2.78, "asymmetry": 0.04, "isotope": "2H", "quadrupole_coupling_size_MHz": 0.192, "highest_NQR_line_MHz": 0.146}, "H9": {"Vzz_1e21_V_per_m2": 2.84, "asymmetry": 0.08, "isotope": "2H", "quadrupole_coupling_size_MHz": 0.196, "highest_NQR_line_MHz": 0.151}, "H10": {"Vzz_1e21_V_per_m2": 2.84, "asymmetry": 0.05, "isotope": "2H", "quadrupole_coupling_size_MHz": 0.196, "highest_NQR_line_MHz": 0.149}, "H11": {"Vzz_1e21_V_per_m2": 2.68, "asymmetry": 0.1, "isotope": "2H", "quadrupole_coupling_size_MHz": 0.185, "highest_NQR_line_MHz": 0.143}, "H12": {"Vzz_1e21_V_per_m2": 2.79, "asymmetry": 0.07, "isotope": "2H", "quadrupole_coupling_size_MHz": 0.193, "highest_NQR_line_MHz": 0.148}, "O1": {"Vzz_1e21_V_per_m2": -15.7, "asymmetry": 0.14, "isotope": "17O", "quadrupole_coupling_size_MHz": 9.75, "highest_NQR_line_MHz": 2.91}, "O2": {"Vzz_1e21_V_per_m2": -14.6, "asymmetry": 0.04, "isotope": "17O", "quadrupole_coupling_size_MHz": 9.05, "highest_NQR_line_MHz": 2.71}, "O3": {"Vzz_1e21_V_per_m2": 15.7, "asymmetry": 0.35, "isotope": "17O", "quadrupole_coupling_size_MHz": 9.73, "highest_NQR_line_MHz": 2.85}, "N1": {"Vzz_1e21_V_per_m2": -6.46, "asymmetry": 0.43, "Vzz_axis": "at 87° to the line to its nearest atom, an H", "isotope": "14N", "quadrupole_coupling_size_MHz": 3.19, "highest_NQR_line_MHz": 2.74}, "N2": {"Vzz_1e21_V_per_m2": -8.36, "asymmetry": 0.08, "Vzz_axis": "at 57° to its shortest bond (to C)", "isotope": "14N", "quadrupole_coupling_size_MHz": 4.13, "highest_NQR_line_MHz": 3.18}}}, "structure": {"cell": {"a": 5.703, "b": 7.66, "c": 13.351, "alpha": 90.18, "beta": 100.6, "gamma": 108.01}, "sites": [["C", "2i", -0.0013, 0.2224, 0.4833], ["C", "2i", 0.0162, 0.3255, 0.5802], ["C", "2i", 0.042, 0.4974, 0.7674], ["C", "2i", 0.0466, 0.5962, 0.8646], ["C", "2i", 0.1881, 0.6158, 0.2871], ["C", "2i", 0.2014, 0.7044, 0.3794], ["C", "2i", 0.2296, 0.8564, 0.0512], ["C", "2i", 0.2273, 0.1629, 0.3637], ["C", "2i", 0.2449, 0.4445, 0.6326], ["C", "2i", 0.2591, 0.5274, 0.7271], ["C", "2i", 0.3207, 0.1567, 0.8424], ["C", "2i", 0.3431, 0.7287, 0.0258], ["C", "2i", 0.3572, 0.9841, 0.1321], ["C", "2i", 0.4119, 0.02, 0.8136], ["H", "2i", 0.049, 0.8536, 0.0077], ["H", "2i", 0.0893, 0.0267, 0.3568], ["H", "2i", 0.1875, 0.237, 0.2963], ["H", "2i", 0.1441, 0.1686, 0.801], ["H", "2i", 0.2754, 0.0872, 0.1514], ["H", "2i", 0.3547, 0.6359, 0.2549], ["H", "2i", 0.3457, 0.5161, 0.9321], ["H", "2i", 0.3781, 0.7978, 0.4205], ["H", "2i", 0.3082, 0.9246, 0.7488], ["H", "2i", 0.411, 0.4702, 0.5995], ["H", "2i", 0.4167, 0.1535, 0.3747], ["H", "2i", 0.4387, 0.6146, 0.7694], ["O", "2i", 0.1183, 0.335, 0.1284], ["O", "2i", 0.1928, 0.8909, 0.5619], ["O", "2i", 0.2194, 0.2647, 0.4532], ["N", "2i", 0.2486, 0.6067, 0.9399], ["N", "2i", 0.4394, 0.2813, 0.9202]], "relaxed_in": "r²SCAN+rVV10", "starting_structure": "a measured one from the Crystallography Open Database"}, "ground_state": {"method": "r²SCAN+rVV10", "program": "dft", "energy_above_hull_meV_per_atom": 198, "magnetic_order": "none"}, "notes_on_the_results": {"notes": ["By Löwdin's projections, N1's p orbital along the axis of Vzz holds 1.57 electrons, and the two across it 1.24 each on average; N2's p orbital along the axis of Vzz holds 1.59 electrons, and the two across it 1.17 each on average. These counts move charge from anions to cations, so they compare only between sites with like neighbours, and to about 0.03 electron. In our tests such counts followed large changes of a gradient, but not always those of about 10%.", "Where the asymmetry is near 1, Vzz's sign and axis say little.", "The remaining notes are on the crystal's structure and ground state.", "Its volume ends 5% smaller than in the measured structure from which it began. The calculation leaves out thermal and zero-point expansion."]}, "run_times": {"this_property": ["r²SCAN+rVV10 single point with electric field gradients (62 atoms, 96 k-points): 33 s on 16 vCPUs (Intel Xeon).", "r²SCAN+rVV10 single point (62 atoms, 96 k-points): 31 s on 16 vCPUs (AMD EPYC).", "Together these used 17 vCPU-minutes."]}}